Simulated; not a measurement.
{"formula": "CuGaSe2", "space_group": "I-42d", "property": "the elastic constants, and the bulk, shear and Young's moduli, in a hybrid", "method": {"name": "small strains in a hybrid, starting from the crystal as relaxed in PBE0", "program": "dft", "run_in": "PBE0", "as_run": ["The DFT code strained the relaxed crystal in PBE0. Its stresses are corrected for a coarse k-mesh by runs of r²SCAN."], "in_general": "The crystal is strained slightly along each independent direction, in the hybrid that relaxed it and its own magnetic order. Each cell's atoms are relaxed on a coarse k-mesh, and r²SCAN's change of stress on a fine one corrects for that, except in a magnetic or correlated insulator, or where a strain nearly closes r²SCAN's gap. The moduli are Hill's means at 0 K. The DFT code relaxes the crystal and each strained cell's atoms, and gives the stresses. Our own scripts combine them and fit the constants."}, "notes": ["The DFT code strained the relaxed crystal in PBE0. Its stresses are corrected for a coarse k-mesh by runs of r²SCAN."], "values": {"bulk_modulus_in_GPa": 66, "shear_modulus_in_GPa": 31, "Young's_modulus_in_GPa": 82}, "structure": {"cell": {"a": 5.644, "c": 11.102}, "sites": [["Cu", "4a", 0, 0, 0], ["Ga", "4b", 0, 0, 0.5], ["Se", "8d", 0.2515, 0.25, 0.125]], "relaxed_in": "PBE0", "starting_structure": "a measured one from the Crystallography Open Database"}, "notes_on_the_results": {"notes": ["Elastic constants in GPa (atoms relaxed under strains of about 1%, x along a and y in the plane of a and b): C₁₁ = 92.1, C₁₂ = 51.7, C₁₃ = 53.7, C₃₃ = 93.9, C₄₄ = 43.1, C₆₆ = 42.8.", "A polycrystal, by Hill's mean: bulk modulus 66.2 GPa, shear modulus 31.5 GPa, Young's modulus 81.6 GPa, Poisson's ratio 0.29.", "Held at the hybrid's lattice and not its own, and with its atoms relaxed, r²SCAN gives a bulk modulus of 65.4 GPa and a shear modulus of 32.1 GPa."]}, "run_times": {"this_calculation": ["r²SCAN relaxation in a fixed cell for the elastic constants (8 atoms, 288 k-points, 3 steps): 45 s on 4 vCPUs (AMD EPYC).", "r²SCAN relaxation in a fixed cell for the elastic constants, 4 runs (8 atoms, 288 k-points): from 49 s to 1.8 min (both of those: 5 steps) on 16 vCPUs (Intel Xeon), summing to 5.0 min.", "PBE0 relaxation in a fixed cell for the elastic constants, 4 runs (8 atoms, 75 k-points): from 99 s (2 steps) to 6.2 min (4 steps) on 16 vCPUs, summing to 13 min.", "r²SCAN single point for the elastic constants, 8 runs (8 atoms): from 7 s (75 k-points) to 29 s (288 k-points) on 4 vCPUs (AMD EPYC), summing to 2.1 min.", "Together these used 5.1 vCPU-hours."]}}